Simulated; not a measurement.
{"formula": "CaY5Zn6", "space_group": "Cmmm", "property": "plasma frequency and Fermi velocity", "method": {"name": "r²SCAN", "program": "The DFT code and BoltzTraP2 26.3.1", "known_error": "In our tests on 28 metals, its plasma frequencies missed the measured ones by 13% in the median and were mostly too high, most of all in the magnets Fe and FeSn, at 1.7 and 2.6 times the measured."}, "notes": ["BoltzTraP2 interpolated the bands from 6182 irreducible k-points. The sums over the Fermi surface are at 300 K, without spin–orbit coupling. The plasma frequency is Drude's, unscreened. All electrons are taken to have one mean free path λ, which isn't calculated. Correlations that make electrons heavier are left out."], "values": {"plasma_frequency_eV": 3.77, "rms_fermi_velocity_1e5_m_per_s": 4.16, "resistivity_times_mean_free_path_1e-16_ohm_m2": 15.1, "lowest_plasma_frequency_eV": 3.35, "highest_plasma_frequency_eV": 3.98, "resistivity_times_mean_free_path_along_best_axis_1e-16_ohm_m2": 13.6, "resistivity_times_mean_free_path_along_worst_axis_1e-16_ohm_m2": 18.9}, "structure": {"cell": {"a": 5.069, "b": 15.183, "c": 7.121}, "sites": [["Ca", "2a", 0, 0, 0], ["Y", "2d", 0, 0, 0.5], ["Y", "4i", 0, 0.3356, 0], ["Y", "4j", 0, 0.3336, 0.5], ["Zn", "4l", 0, 0.5, 0.2613], ["Zn", "8n", 0, 0.1698, 0.2522]], "relaxed_in": "r²SCAN", "starting_structure": "a calculated one from the Alexandria database"}, "ground_state": {"method": "r²SCAN", "program": "dft", "energy_above_hull_meV_per_atom": 6, "magnetic_order": "none"}, "notes_on_the_results": {"notes": ["The plasma frequency is 3.98 eV along a, 3.95 along b and 3.35 along c, with a root mean square of 3.77. On their own k-mesh, these sums have 0.72 states per eV and atom at the Fermi level.", "The resistivity times λ is 13.6 × 10⁻¹⁶ Ω m² along a, 13.9 along b and 18.9 along c, with a harmonic mean of 15.1."]}, "run_times": {"this_property": ["r²SCAN single point with band energies, 14 runs (12 atoms, 160 k-points): from 10 s (bands at 60 k-points) to 68 s (bands at 2,061 k-points) on 16 vCPUs (AMD EPYC), summing to 7.4 min.", "BoltzTraP2, band interpolation and Boltzmann transport, 5 runs (12 atoms, 8 bands): from 2 s (60 irreducible k-points) to 36 s (2,290 irreducible k-points) on 4 vCPUs (AMD EPYC), summing to 53 s.", "BoltzTraP2, band interpolation and Boltzmann transport (12 atoms, 8 bands, 6,182 irreducible k-points): 2.3 min on 32 vCPUs (AMD EPYC).", "Together these used 3.3 vCPU-hours."]}}